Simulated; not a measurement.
{"formula": "Sr2Ni2Ga3", "space_group": "C2/m", "property": "relaxed structure and formation energy", "method": {"name": "r²SCAN", "program": "dft", "known_error": "On alloys and other crystals with few anions or none in our tests, it missed measured formation enthalpies by 0.05 eV per atom and volumes by 1.5% on average. Its competing phases and elements may have used any of our builds. Put on one zero, their energies agreed within 0.13 meV per atom in nine of ten, but about one magnetic run in fifty ended in another state."}, "notes": ["A learned potential took the relaxation's first steps, and DFT finished it. No distortion of lower symmetry was looked for, except any that an order of spins or orbitals brings, so the crystal may be unstable against one.", "The hull is built from a list of measured and predicted phases of these elements, in the same method. Most of those were relaxed by a learned potential and then loosely by DFT, which in a few left the potential's cell as it was.", "In our tests the cohesive energies of 22 transition metals missed by 0.4 eV per atom on average, and a compound carries its elements' errors in proportion.", "The states at the Fermi level are averaged over about 0.1 eV.", "A label such as Ga1 counts that element's sites, in the structure's order.", "The formation energy is relative to fcc Sr (ferromagnetic in r²SCAN, unlike the real metal; the moments lower that metal by about 8 meV per Sr atom), ferromagnetic fcc Ni and α-Ga.", "Our list of phases has no other structure of this formula, so none was compared."], "values": {"formation_energy_eV_per_atom": -0.416, "energy_above_hull_meV_per_atom": 63, "cohesive_energy_eV_per_atom": 3.48, "band_gap_eV": 0.0, "states_at_fermi_level_per_eV_per_atom": 0.43, "unenhanced_sommerfeld_coefficient_mJ_per_K2_per_mol_of_atoms": 1.02, "density_g_per_cm3": 5.92, "volume_Å3_per_atom": 20.12, "magnetic_order": "none", "dimensions_of_bonding": 3, "is_polar": false, "nearest_neighbours_Å": {"Ni–Ga": 2.42, "Sr–Ni": 3.0}, "neighbours": {"Sr": "4 Ni (1 at 3.00, 2 at 3.26 and 1 at 3.38 Å), 8 Ga at 3.26 to 3.52 Å and 3 Sr (1 at 3.42 and 2 at 3.70 Å)", "Ni": "5 Ga (2 at 2.42, 1 at 2.52 and 2 at 2.57 Å), 1 Ni at 2.72 Å and 4 Sr (1 at 3.00, 2 at 3.26 and 1 at 3.38 Å)", "Ga1": "4 Ni at 2.42 Å, 2 Ga at 2.77 Å and 6 Sr (2 at 3.45 and 4 at 3.52 Å)", "Ga2": "3 Ni (1 at 2.52 and 2 at 2.57 Å), 3 Ga (2 at 2.63 and 1 at 2.77 Å) and 5 Sr (2 at 3.26, 1 at 3.32 and 2 at 3.43 Å)"}, "lowest_mixture_of_other_formulas": [{"formula": "Sr3Ni3Ga4", "space_group": "R3m", "share_of_atoms": 0.816, "formation_energy_eV_per_atom": -0.466, "structure_is_from": "OQMD"}, {"formula": "SrNi2Ga3", "space_group": "Cmcm", "share_of_atoms": 0.122, "formation_energy_eV_per_atom": -0.506, "structure_is_by_analogy": true}, {"formula": "SrGa2", "space_group": "P6/mmm", "share_of_atoms": 0.061, "formation_energy_eV_per_atom": -0.602, "structure_is_from": "the Materials Project"}], "energy_above_that_mixture_meV_per_atom": 63}, "structure": {"cell": {"a": 11.1, "b": 4.005, "c": 7.492, "beta": 122.23}, "sites": [["Sr", "4i", 0.3649, 0, 0.24], ["Ni", "4i", 0.3809, 0, 0.8022], ["Ga", "2a", 0, 0, 0], ["Ga", "4i", 0.1596, 0, 0.4377]], "relaxed_in": "r²SCAN", "before_relaxation": {"source": "a calculated one from the Alexandria database", "space_group": "C2/m", "cell": {"a": 11.152, "b": 4.032, "c": 7.565, "beta": 121.61}, "sites": [["Sr", "4i", 0.3643, 0, 0.2388], ["Ni", "4i", 0.3796, 0, 0.801], ["Ga", "2a", 0, 0, 0], ["Ga", "4i", 0.1568, 0, 0.4375]]}}, "notes_on_the_results": {"notes": ["No lower state came from starting with parallel or opposed spins."]}, "run_times": {"relaxation_and_ground_state": ["The learned potential PET-OMat, first guess at the structure, which DFT may not use (7 atoms): 10 s on 4 vCPUs (AMD EPYC).", "r²SCAN single point, 8 runs (7 atoms): from 9 s (240 k-points, light settings) to 25 s (240 k-points, spin-polarised, light settings) on 4 vCPUs (AMD EPYC), summing to 1.9 min.", "r²SCAN single point, 5 runs: from 9 s (7 atoms, 672 k-points) to 17 s (14 atoms, 144 k-points, spin-polarised, light settings) on 16 vCPUs (AMD EPYC), summing to 66 s.", "r²SCAN relaxation (7 atoms, 288 k-points, 6 steps): 12 s on 16 vCPUs (AMD EPYC).", "r²SCAN single point with band energies (7 atoms, 320 k-points, bands at 418 k-points): 12 s on 16 vCPUs (AMD EPYC).", "Together these used 32 vCPU-minutes."]}}